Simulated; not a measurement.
{"material": "amorphous Ge₃₂Te₆₈", "family": "infrared chalcogenide glasses", "design": {"base": "Te", "second": "Ge", "second_percent": 32, "third": null, "third_percent": 0, "fourth": null, "fourth_percent": 0}, "nominal_atomic_percent": {"Ge": 32.0, "Te": 68.0}, "method": "A learned potential (a NEP) cooled 6 melts of about 100 atoms (starting temperature 1200 K) at 0.7 K/ps, under 0.3 GPa, and another, PET-MAD, annealed them. r²SCAN+rVV10 then relaxed each glass's atoms and volume at 0 K. The melts were cooled under a load, which was chosen to bring six trial glasses near their measured densities. So fast a quench leaves more disorder than a real glass has, and the composition may really crystallise or unmix. VASP then calculated the cells in r²SCAN+rVV10 at one k-point, without spin. A cell counts as relaxed if no force is over 0.15 eV/Å. A learned potential proposes how the ions follow a strain or a field, and directions in which it slides are pinned. That can leave one cell's modulus a fifth too high. The moduli are Voigt's averages, an upper bound. Neighbours are counted within 0.4 Å of the sum of their covalent radii but not across four-membered rings, and their means are over the atoms. The mean bond length averages each kind of bond's median. The formation energy is from the elements' crystals and molecules, whose runs had their own cutoff and k-meshes, with no correction. The electrons' responses are plain r²SCAN's. The spectrum is of independent electrons on a finer mesh, with the empty bands raised by HSE06's shift. Tauc's line is fitted where α is 100,000 to 400,000 per cm. The index is at 1550 nm, from that spectrum alone. The index leaves out the defects' absorption, below the Tauc gap or under 0.25 eV in r²SCAN. A nearly gapless cell's index can be a fifth from the others'.", "check_against_measurements": {"summary": "Against measurements on chalcogenide films and glasses, this method's mean error, and its root-mean-square error in a change, were: density 3% low and 4% (32 cases, and 1 with no value); Young's modulus 14% low and 20% (32 cases); index 7% high and 11% (18 cases); dielectric constant κ 4% high and 24% (8 cases, and 2 with no value); Tauc gap 22% low and 29% (27 cases). Over amorphous materials of all sorts, they were 1% high and 2% for 50 bond lengths, and 1% high and 13% for 53 coordination numbers. Between like materials the Tauc gap did no better than predicting no change. There were too few cases to judge dielectric constant κ. No formation energy or thermal conductivity was compared.", "properties": {"density": {"bar": "met", "least_change_taken_as_resolved": "10%"}, "Young's modulus": {"bar": "missed, with an error in a change of 20%, against a bar of 13% and 44% for predicting no change", "least_change_taken_as_resolved": "22%"}, "refractive index": {"bar": "missed, with an error in a change of 11%, against a bar of 3.5% and 22% for predicting no change", "least_change_taken_as_resolved": "13%"}, "mean bond length": {"bar": "missed, with an error in a change of 2.7% among films, against a bar of 2% and 22% for predicting no change", "least_change_taken_as_resolved": "4%"}, "mean coordination number": {"bar": "missed, with an error in a change of 13% (15% among films), against a bar of 10% and 69% for predicting no change", "least_change_taken_as_resolved": "17%"}}, "failed": {"Tauc gap, between like materials": "an error in a change of 29%, against a bar of 9% and 24% for predicting no change"}}, "remarks": ["Tauc's line is fitted to the cells' mean r²SCAN spectrum of independent electrons, raised by that much, where α is 100,000 to 400,000 cm⁻¹."], "density_g_per_cm3": {"mean": 5.458, "standard_error": 0.057, "cells": 6}, "youngs_modulus_gpa": {"mean": 22.002, "standard_error": 0.734, "cells": 6}, "refractive_index": {"mean": 4.735, "standard_error": 0.132, "cells": 4}, "static_dielectric_constant": {"mean": 28.496, "standard_error": 4.823, "cells": 2}, "tauc_gap_ev": {"mean": 0.479, "standard_error": 0.03, "cells": 4}, "mean_coordination": {"mean": 2.737, "standard_error": 0.019, "cells": 6}, "mean_bond_length_angstrom": {"mean": 2.696, "standard_error": 0.011, "cells": 6}, "formation_energy_ev_per_atom": {"mean": 0.062, "standard_error": 0.001, "cells": 6}, "reuss_lower_bound_on_youngs_modulus_gpa": 20.028, "neighbours": {"Ge": {"Ge": {"number": 0.208, "median_distance_angstrom": 2.561}, "Te": {"number": 3.427, "median_distance_angstrom": 2.665}}, "Te": {"Ge": {"number": 1.613, "median_distance_angstrom": 2.665}, "Te": {"number": 0.701, "median_distance_angstrom": 2.858}}}, "spectrum": {"note": "Near and below the gap it includes the defect states that so fast a quench leaves.", "photon_energy_ev": [0.5, 1.0, 1.5, 2.0, 2.5, 3.0, 3.5], "epsilon_2": [0.744, 8.815, 14.455, 15.357, 15.015, 13.577, 13.065]}, "notes_on_the_results": {"remarks": ["Cell 1 gave no response to a field. The electrons didn't reach self-consistency.", "Cell 3 gave no response to a field. The electrons didn't reach self-consistency.", "HSE06's highest filled and lowest empty levels at Γ, which may be a defect's, lie 0.66, 0.78, 0.83, 0.62 eV apart in the cells. It puts the six levels on each side of the gap 0.31 eV further apart, on average, than r²SCAN does.", "The cells' own indices are 4.831, 4.376, 4.710, 5.013, and those cells' mean density is 5.444 g/cm³.", "These cells' mean spectrum absorbs at the index's wavelength (α is about 50,000 cm⁻¹), so that figure is the real part."]}, "run_times": ["melt and quench on a learned NEP in LAMMPS, and an anneal on PET-MAD-S 1.6, 6 runs (100 atoms): 1,688 to 1,781 s each on 4 vCPUs (AMD EPYC).", "r²SCAN+rVV10 relaxation in VASP, 6 runs (100 atoms): 797 to 2,290 s each on 16 vCPUs (AMD EPYC, Intel Xeon).", "r²SCAN response to a field in VASP, with no result, 2 runs: 4,259 to 9,806 s each on 16 vCPUs (AMD EPYC, Intel Xeon).", "r²SCAN+rVV10 elastic constants in VASP, 6 runs (100 atoms): 822 to 1,827 s each on 16 vCPUs (AMD EPYC, Intel Xeon).", "HSE06 levels in VASP, 4 runs (100 atoms): 143 to 244 s each on 16 vCPUs (AMD EPYC, Intel Xeon).", "r²SCAN optical spectrum in VASP, 4 runs (100 atoms): 367 to 721 s each on 16 vCPUs (AMD EPYC, Intel Xeon).", "r²SCAN response to a field in VASP, 2 runs (100 atoms): 1,890 to 2,970 s each on 16 vCPUs (AMD EPYC, Intel Xeon).", "r²SCAN+rVV10 force constants in VASP, 2 runs (100 atoms): 653 to 911 s each on 16 vCPUs (AMD EPYC, Intel Xeon)."]}